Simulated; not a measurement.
{"formula": "C3H9Br3P2", "space_group": "P2_1/c", "property": "orbital make-up of the electronic states", "method": {"name": "r²SCAN+rVV10, with Löwdin's projections of the states", "program": "our DFT code", "known_error": "In our tests on 61 crystals, our DFT code and VASP agreed within 0.05 eV on a centre and 1 point on a share nine times in ten, but another choice of orbitals often changes a share by 10 to 60% of itself, and typically moves a centre by 0.1 eV, or by 0.3 for an early metal's d and 0.7 for a metal's p."}, "notes": ["Our DFT code projects the states on free atoms' orbitals, made orthogonal by Löwdin's method, and our own script averages over energy, so counts and shares are approximate.", "A shell's centre is the mean energy of the middle 80% of its filled states, over all its element's atoms, and its marks are the means around their 10% and 90% points. Its count includes its share of the bonds, so a formally empty shell has one too.", "Energies are from the valence-band top, and states are counted down to −12 eV, or −17 for C 2p, P 3p and Br 4p. A shell may have gaps between its marks, so its centre is a mean and needn't be a level. Weight in a distant band can pull a mark far out, and the centre too.", "The shares of the highest filled and the lowest empty state are means over any states that are degenerate with them. Those within 0.3 eV can differ, since a flatter band nearby can outweigh that state.", "The rest of the states lies in shells that aren't named, such as most elements' outer s, or in no orbital, as between the atoms.", "These states are calculated without spin–orbit coupling, which would split Br 4p.", "The remaining notes are on the crystal's structure and ground state.", "In a crystal of molecules, the gap in r²SCAN+rVV10 was typically 35 to 45% narrower than by G₀W₀ in our tests."], "structure": {"cell": {"a": 7.092, "b": 16.81, "c": 8.988, "beta": 120.83}, "sites": [["C", "4e", 0.1208, 0.0976, 0.4578], ["C", "4e", 0.2956, 0.0879, 0.8303], ["C", "4e", 0.3267, 0.233, 0.6778], ["H", "4e", 0.0331, 0.6153, 0.0508], ["H", "4e", 0.1344, 0.1098, 0.8], ["H", "4e", 0.1247, 0.0335, 0.441], ["H", "4e", 0.1373, 0.128, 0.358], ["H", "4e", 0.1699, 0.2456, 0.669], ["H", "4e", 0.2979, 0.0232, 0.8304], ["H", "4e", 0.3297, 0.2385, 0.0703], ["H", "4e", 0.4198, 0.1097, 0.9577], ["H", "4e", 0.4627, 0.2444, 0.2996], ["P", "4e", 0.3436, 0.1269, 0.6666], ["P", "4e", 0.3288, 0.5845, 0.7964], ["Br", "4e", 0.1512, 0.5945, 0.5009], ["Br", "4e", 0.2257, 0.7179, 0.8382], ["Br", "4e", 0.4904, 0.0621, 0.3084]], "relaxed_in": "r²SCAN+rVV10", "starting_structure": "a calculated one from the Materials Project"}, "values": {"filled_shells": {"C 2p": {"electrons_per_atom": 3.6, "centre_eV": -5.37, "lower_mark_eV": null, "upper_mark_eV": -3.7}, "H 1s": {"electrons_per_atom": 0.6, "centre_eV": -5.5, "lower_mark_eV": -7.4, "upper_mark_eV": -4.0}, "P 3p": {"electrons_per_atom": 2.7, "centre_eV": null, "lower_mark_eV": null, "upper_mark_eV": -2.3}, "Br 4p": {"electrons_per_atom": 5.4, "centre_eV": -1.89, "lower_mark_eV": -4.4, "upper_mark_eV": -0.7}}, "shares_within_0.3_eV_of_the_valence_band_top_percent": {"Br 4p": 71, "P 3p": 12, "C 2p": 1, "H 1s": 1, "the rest": 15}, "shares_within_0.3_eV_of_the_conduction_band_bottom_percent": {"P 3p": 52, "Br 4p": 30, "C 2p": 3, "H 1s": 2, "the rest": 13}, "shares_of_the_highest_filled_state_percent": {"Br 4p": 72, "P 3p": 12, "C 2p": 1, "the rest": 15}, "shares_of_the_lowest_empty_state_percent": {"P 3p": 53, "Br 4p": 28, "H 1s": 2, "C 2p": 2, "the rest": 15}}, "ground_state": {"method": "r²SCAN+rVV10", "program": "our DFT code", "energy_above_hull_meV_per_atom": 8, "magnetic_order": "none"}, "notes_on_the_results": {"notes": ["Part of P 3p lies far down, among the s bands, which pull its lower mark down to −13.2 eV, and can pull its centre too, which comes out at −5.48 eV, so neither is given as a value.", "Part of C 2p lies far down, among the s bands, which pull its lower mark down to −7.4 eV, so that isn't given as a value."]}, "run_times": {"this_property": ["Our DFT code, r²SCAN+rVV10 single point with density of states (68 atoms, 48 k-points, 224-point k-mesh for the density of states): 2.3 min on 16 vCPUs (AMD EPYC)."]}}